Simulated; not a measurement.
{"formula": "AgTaS3", "space_group": "Cmcm", "property": "point defect", "of": {"defect": "interstitial Ta"}, "method": {"name": "HSE06 supercell at one k-point, with the atoms held where r²SCAN left them after a search in PBEsol, and corrected for its size", "program": "VASP 6.6.1, with our DFT code for the band gap and the permittivities, and pydefect 0.10.1 for the correction", "known_error": "This sort of defect wasn't checked systematically, but donors' levels deeper than 0.1 eV were 0.3 eV from measured ones on average, and anion vacancies' 0.5 eV; those tests had no host whose gap r²SCAN closes."}, "notes": ["Charges from +3 to +1 were calculated, in a supercell of 50 atoms whose images lie 10.3 Å apart. There, at one mean-value k-point, away from Γ, VASP relaxed nine defect structures with PBEsol, and then, with r²SCAN, the best at each charge that the defect held. A relaxation stops, often at its first step in the second functional, once it is predicted to gain under 4 meV more in the first or 8 meV in the second, and that gain is counted. One that runs out of steps may have up to 50 meV left. The size correction (after Kumagai and Oba) uses a static permittivity of 12 to 20 by axis, from our DFT code's perturbation theory with r²SCAN. That functional gives this crystal next to no gap, so the permittivity is a rough one, from a coarse k-mesh that avoids the points of high symmetry, and with the response to a field in HSE06.", "Where Ta has a partly filled d or f shell, its levels are less sure, since its structures and spins come from semilocal functionals, and a hybrid too can misplace such a shell.", "Each charge's spin was chosen at a k-point that splits degenerate levels, and in PBEsol unless another came close there, so a higher one may be the true one. Only its likeliest places were calculated, so a lower one may have been missed. Only the nearest neighbours are listed, so longer bonds may be left out.", "The values leave out spin–orbit coupling.", "The remaining notes are on the crystal's structure and ground state.", "A real form can lie above another if it is made at high pressure or temperature. DFT can also misrank two forms, as r²SCAN puts rutile above anatase, and hcp Co above bcc.", "r²SCAN puts Cu's and Ag's filled d levels too high, so such a compound's gap is typically 0.6 to 1.1 eV too narrow, and can close."], "caution": "Some of these results are doubtful; see the notes after them.", "structure": {"cell": {"a": 3.387, "b": 14.139, "c": 7.781}, "sites": [["Ag", "4a", 0, 0, 0], ["Ta", "4c", 0, 0.2627, 0.25], ["S", "4c", 0, 0.8962, 0.25], ["S", "8f", 0, 0.3266, 0.5707]], "relaxed_in": "r²SCAN", "starting_structure": "a measured one from the Crystallography Open Database"}, "values": {"host_band_gap_eV": 0.39, "stable_charges": null, "transition_levels": [{"charges": "+2/+1", "above_valence_band_eV": null, "below_conduction_band_eV": null}, {"charges": "+1/0", "above_valence_band_eV": null, "below_conduction_band_eV": null}]}, "ground_state": {"method": "r²SCAN", "program": "our DFT code", "energy_above_hull_meV_per_atom": 11, "magnetic_order": "none"}, "notes_on_the_results": {"notes": ["VASP then ran HSE06 on three of the defect's structures and on the perfect cell, with the atoms held. Those are the states that were stable in r²SCAN or might become so, with any other spin that lay lowest in PBEsol but that neither of the two could hold, and the hybrid hasn't tested any other charge. The valence-band top is the perfect cell's highest level, moved by r²SCAN's step from its k-point to the true top, and the gap of 0.4 eV is HSE06's by our DFT code.", "As the Fermi level rises through the gap, the defect's charge seems to go from +2 to +1, then 0. (+2/+1) isn't settled: at a charge of +1, a further electron may well be held like the one before it, but this method can't show by how much. (+1/0) isn't settled: at a charge of +1, a further electron may well be held like the one before it, but this method can't show by how much. It isn't known whether the defect can turn negative.", "Counting from the valence-band top, the study from r²SCAN's energies, in the same gap, has (+2/+1) not settled; (+1/0) not settled. Not all of that study's levels are settled.", "At a charge of +2, with one unpaired electron and 68% of the atoms' spin on one Ta, it has 5 S at 2.43 to 2.49 Å, 1 Ta at 2.77 Å and 2 Ag at 2.91 Å.", "These further numbers aren't settled. By HSE06's own states, at +3, +2 and +1, (+2/+1) lies 0.04 eV inside the conduction band. The energy of so spread an electron depends on the cell. At its one k-point, the perfect crystal's lowest empty level lies 0.53 eV above the conduction-band bottom, and the electron gains up to 0.14 eV by exchange with itself.", "In r²SCAN the crystal's bands meet or nearly do, so its step to the valence-band top is rough.", "The remaining notes are on the crystal's structure and ground state.", "The crystal lies 11 meV per atom above another structure of this formula, one from our own calculations in space group P-1."]}, "run_times": {"this_property": ["Our DFT code, r²SCAN single point (10 atoms, 60 k-points): 10 s on 4 vCPUs (Intel Xeon).", "Our DFT code, HSE06 single point with band energies, 2 runs (10 atoms, 80 k-points): 31 s (bands at 1 k-point) and 58 s (bands at 6 k-points) on 16 vCPUs (AMD EPYC).", "Our DFT code, HSE06 single point (10 atoms, 80 k-points): 23 s on 16 vCPUs (AMD EPYC).", "Our DFT code, r²SCAN single point with band energies (10 atoms, 108 k-points, bands at 4 k-points): 14 s on 4 vCPUs (Intel Xeon).", "Our DFT code, r²SCAN DFPT permittivity and Born charges with their ground state, stopped by an error (10 atoms, 60 k-points): 3.4 min on 16 vCPUs (Intel Xeon).", "Our DFT code, HSE06 DFPT permittivity and Born charges with their ground state (10 atoms, 60 k-points): 7.6 min on 32 vCPUs (AMD EPYC).", "Our DFT code, r²SCAN DFPT Γ-point phonons with their ground state (10 atoms, 60 k-points): 8.9 min on 16 vCPUs (Intel Xeon).", "pydefect, finite-size charge corrections, 15 runs: 2 to 3 s each on 4 vCPUs, summing to 32 s.", "Its runs, timed or not, include those on the perfect crystal, and the semilocal search for the defect's structures."]}}